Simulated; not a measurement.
{"formula": "Na5PS4Cl2", "space_group": "Amm2", "property": "refractive index and optical absorption", "method": {"name": "r²SCAN by independent particles, moved to HSE06's gap, without excitons, local fields, phonons or spin–orbit coupling", "program": "dft", "known_error": "In our tests on 54 crystals with direct gaps over 1.2 eV, it missed the refractive index measured below the gap by 3% on average, while Abbe numbers were about a quarter too high, and absorption near the edge was often only half the measured."}, "notes": ["The onsets share the error of HSE06's gap. In our tests on 150 semiconductors to which it gave 1 to 4 eV, HSE06 missed the measured gap by 0.3 eV on average, and was up to about 1 eV too narrow in ionic ones.", "Coordinates of k are in the reciprocal axes of the conventional cell.", "The remaining notes are on the crystal's structure and ground state.", "The gap in r²SCAN is typically 20 to 30% too narrow, by our tests."], "values": {"refractive_index_at_long_wavelengths": 1.8, "electronic_permittivity": 3.23, "refractive_index_at_589_nm": 1.84, "refractive_index_at_589_nm_by_polarisation": {"along a": 1.82, "along b": 1.84, "along c": 1.85}, "birefringence_at_long_wavelengths": 0.023, "birefringence_at_589_nm": 0.027, "abbe_number": 26, "onset_of_direct_absorption_at_1_per_μm_eV": 4.47, "onset_above_band_gap_eV": 0.56, "onset_of_direct_absorption_at_10_per_μm_eV": 5.34, "direct_absorption_at_589_nm_per_μm": 0, "efficiency_of_an_ideal_solar_cell_0.5_μm_thick_by_direct_absorption_percent": 0.0}, "structure": {"cell": {"a": 8.069, "b": 10.643, "c": 6.688}, "sites": [["Na", "2a", 0, 0, 0], ["Na", "8f", 0.2577, 0.1957, 0.4876], ["P", "2b", 0.5, 0, 0.9764], ["S", "4c", 0.2944, 0, 0.7952], ["S", "4e", 0.5, 0.1548, 0.1602], ["Cl", "4d", 0, 0.1997, 0.2314]], "relaxed_in": "r²SCAN", "starting_structure": "a calculated one, made by putting other elements into a structure from the Materials Project or the Crystallography Open Database and relaxing it with the learned potential PET-OMat"}, "ground_state": {"method": "r²SCAN", "program": "dft", "energy_above_hull_meV_per_atom": 40, "magnetic_order": "none"}, "notes_on_the_results": {"notes": ["Every transition is moved up by 0.78 eV, which makes the least direct gap 3.95 eV, as in HSE06. The band gap in HSE06 is 3.92 eV, and without phonons nothing is absorbed between the two.", "The transition across r²SCAN's least direct gap, at the zone-boundary point k = (0, 1, 0), is forbidden or nearly so: its Kane energy 2|p|²/m is under 0.01 eV. The first transition at that point whose mean Kane energy is 1 eV or more lies 1.83 eV higher.", "Direct absorption that is under 1 per μm, but can still matter in a thick piece, begins at the least direct gap of 3.95 eV.", "Some polarisation reaches 1 per μm at 4.41 eV, and at 4.90 eV all of them do, a spread of 0.48 eV. By axis, it is first reached at 4.53 eV along a, 4.90 eV along b and 4.41 eV along c.", "Up to 11 eV, the mean ε₂, smoothed by 0.1 eV, has peaks of 3.1 at 5.8 eV, 4.1 at 6.7 eV, 6.6 at 8.8 eV and 5.3 at 9.9 eV."]}, "run_times": {"this_property": ["HSE06 single point with band energies (12 atoms, 3×3×3 k-mesh, bands at 4 k-points): 17 s on 16 vCPUs (Intel Xeon).", "r²SCAN single point with independent-particle optics (12 atoms, 60 k-points, 30-point k-mesh for the optics, 98 bands, k·p interpolation between the k-points): 90 s on 4 vCPUs (Intel Xeon).", "r²SCAN single point with independent-particle optics (12 atoms, 60 k-points, 1 k-point for the optics, 24 empty bands): 29 s on 4 vCPUs (Intel Xeon).", "Together these used 12 vCPU-minutes."]}}